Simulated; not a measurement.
{"formula": "BaAu6Al2Sn2", "space_group": "P-1", "property": "Mössbauer parameters", "of": {"nucleus": "119Sn"}, "method": {"name": "r²SCAN", "program": "dft", "known_error": "In our tests its isomer shifts missed 27 measured ones by 0.12 mm/s on average, and its splittings were typically a quarter off, and too large for tin(II)."}, "notes": ["The parameters are for atoms at rest. Velocities are for the γ ray of 23.87 keV. The splitting has the sign of eQVzz, for the excited level's tabulated quadrupole moment Q of −132 mb (Stone, IAEA, INDC(NDS)-0833, 2021).", "The isomer shift is against CaSnO₃ or SnO₂, from the density at the nucleus by a straight line that is fitted to the measured shifts of 27 sites. How well it ranks similar crystals hasn't been tested.", "Spin–orbit coupling is left out, which can move the gradients at and beside Au and Sn. In our tests it moved some heavy elements' by next to nothing, and Bi's in Bi₂Se₃ by over half."], "structure": {"cell": {"a": 6.372, "b": 6.617, "c": 6.978, "alpha": 95.24, "beta": 116.21, "gamma": 95.21}, "sites": [["Ba", "1a", 0, 0, 0], ["Au", "2i", 0.0355, 0.483, 0.8167], ["Au", "2i", 0.2333, 0.0978, 0.641], ["Au", "2i", 0.4543, 0.787, 0.9185], ["Al", "2i", 0.1053, 0.7046, 0.5541], ["Sn", "2i", 0.4341, 0.5579, 0.2644]], "relaxed_in": "r²SCAN", "starting_structure": "a calculated one from the Alexandria database"}, "values": {"sites": {"Sn": {"isomer_shift_mm_per_s": 2.31, "quadrupole_splitting_mm_per_s": 0.87, "Vzz_1e21_V_per_m2": -9.89, "asymmetry": 0.6, "Vzz_axis": "at 62° to its shortest bond (to Au)"}}}, "ground_state": {"method": "r²SCAN", "program": "dft", "energy_above_hull_meV_per_atom": 87, "magnetic_order": "none"}, "notes_on_the_results": {"notes": ["By Löwdin's projections, Sn's valence shell holds 1.64 s and 2.74 p electrons, of which the p orbital along the axis of Vzz holds 1.02 electrons, and the two across it 0.86 each on average. These counts move charge from anions to cations, so they compare only between sites with like neighbours, and to about 0.03 electron. In our tests an imbalance of under 0.2 electron followed the gradient poorly. In a few test crystals an s electron was worth about +3.6 mm/s of shift, and a p electron −0.4."]}, "run_times": {"this_property": ["r²SCAN single point with electric field gradients, 2 runs (11 atoms): 17 s (392 k-points) and 25 s (800 k-points) on 16 vCPUs (AMD EPYC).", "r²SCAN single point (11 atoms, 392 k-points): 53 s on 16 vCPUs (Intel Xeon).", "Together these used 25 vCPU-minutes."]}}